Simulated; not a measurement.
{"formula": "SrCoSi2", "space_group": "R-3m", "property": "magnetic moments under pressure", "method": {"name": "r²SCAN, from cells of slightly less and more volume with the shape and atoms relaxed, at 0 K", "program": "dft", "known_error": "In our tests of r²SCAN on three strongly magnetic metals, the net moment's fall with pressure was within 12% of the measured one in two of them, but three times too small in YFe₂, and in 29 crystals whose d ln m/d ln V was 1 or more, another meta-GGA found no magnetic order in half, and typically differed by a factor of two in the rest."}, "notes": ["The remaining notes are on the crystal's structure and ground state.", "r²SCAN puts the magnetic metals Cr, Fe and Co too low in energy beside many of their compounds, so one that has been made can seem unstable, most of all where that element is among its competing phases.", "r²SCAN can give a metal moments that are too large, or that the real one lacks, and can choose the wrong order."], "caution": "The crystal's structure or ground state is in some doubt; see the notes after the results.", "structure": {"cell": {"a": 3.914, "c": 16.909}, "sites": [["Sr", "3a", 0, 0, 0], ["Co", "3b", 0, 0, 0.5], ["Si", "6c", 0, 0, 0.2005]], "relaxed_in": "r²SCAN", "starting_structure": "a calculated one from the Alexandria database"}, "values": {"log_moment_slope_with_log_volume": 1.35, "hydrostatic_bulk_modulus_GPa": 86.6}, "ground_state": {"method": "r²SCAN", "program": "dft", "energy_above_hull_meV_per_atom": 58, "magnetic_order": "ferromagnetic", "kind_of_order_is_decided_in_this_method": false}, "notes_on_the_results": {"notes": ["With 2% less and more volume (steps of 0.02 in ln V), and the shape and atoms relaxed, in the same magnetic order, the pressure changes by +1.81 and −1.66 GPa, which is a bulk modulus of 86.6 GPa. Each 1% of volume changes a by 0.24% and c by 0.52%.", "The integral of the spin density's size, which is 0.33 μB per atom, changes by −2.76% when squeezed and by +2.62% when stretched, so d ln m/d ln V is 1.35. The net moment changes by −0.016 and +0.013 μB per formula unit.", "The remaining notes are on the crystal's structure and ground state.", "The magnetic order is undecided, since the lowest states are too close to rank with confidence."]}, "run_times": {"this_property": ["r²SCAN relaxation in a fixed cell, 5 runs (4 atoms, 2,916 k-points, spin-polarised): from 6 s (1 step) to 55 s (3 steps) on 16 vCPUs, summing to 1.8 min."]}}